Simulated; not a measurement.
{"formula": "MgCoSn4", "space_group": "P4/mmm", "property": "plasma frequency and Fermi velocity", "method": {"name": "r²SCAN", "program": "The DFT code and BoltzTraP2 26.3.1", "known_error": "In our tests on 28 metals, its plasma frequencies missed the measured ones by 13% in the median and were mostly too high, most of all in the magnets Fe and FeSn, at 1.7 and 2.6 times the measured."}, "notes": ["BoltzTraP2 interpolated the bands from 1224 irreducible k-points. The sums over the Fermi surface are at 300 K, without spin–orbit coupling. The plasma frequency is Drude's, unscreened. All electrons are taken to have one mean free path λ, which isn't calculated. Correlations that make electrons heavier are left out.", "These are the figures of the magnetic order that is given, and can change much with that order.", "The remaining notes are on the crystal's structure and ground state.", "r²SCAN puts the magnetic metals Cr, Fe and Co too low in energy beside many of their compounds, so one that has been made can seem unstable, most of all where that element is among its competing phases. r²SCAN puts grey tin, the reference for Sn, about 0.1 eV per atom too far below white tin, the metal (against the real difference in Mehl et al., arXiv:2010.07168). So a metal's formation energy can be about 0.1 eV too high for each Sn atom, as our fit to measured intermetallics also finds, with a wide scatter. That changes its energy above the hull only where elemental Sn is a competing phase."], "caution": "The crystal's structure or ground state is in some doubt; see the notes after the results.", "structure": {"cell": {"a": 4.398, "c": 7.382}, "sites": [["Mg", "1a", 0, 0, 0], ["Co", "1d", 0.5, 0.5, 0.5], ["Sn", "4i", 0, 0.5, 0.2928]], "relaxed_in": "r²SCAN", "starting_structure": "a calculated one from the Open Quantum Materials Database"}, "values": {"plasma_frequency_eV": 4.45, "rms_fermi_velocity_1e5_m_per_s": 6.02, "resistivity_times_mean_free_path_1e-16_ohm_m2": 16.3, "lowest_plasma_frequency_eV": 3.89, "highest_plasma_frequency_eV": 4.7, "resistivity_times_mean_free_path_along_best_axis_1e-16_ohm_m2": 14.9, "resistivity_times_mean_free_path_along_worst_axis_1e-16_ohm_m2": 20.1}, "ground_state": {"method": "r²SCAN", "program": "dft", "energy_above_hull_meV_per_atom": 121, "magnetic_order": "antiferromagnetic", "kind_of_order_is_decided_in_this_method": false}, "notes_on_the_results": {"notes": ["The plasma frequency is 4.70 eV in the ab plane and 3.89 along c, with a root mean square of 4.45. On their own k-mesh, these sums have 0.50 states per eV and atom at the Fermi level.", "The resistivity times λ is 14.9 × 10⁻¹⁶ Ω m² in the ab plane and 20.1 along c, with a harmonic mean of 16.3.", "The remaining notes are on the crystal's structure and ground state.", "The magnetic order is undecided, since the lowest states are too close to rank with confidence. Only some starts reach its moments, and DFT often gives such a metal moments that the real one lacks, so this one's may not be real."]}, "run_times": {"this_property": ["r²SCAN single point with band energies, 10 runs (12 atoms, 400 k-points, spin-polarised): from 20 s (bands at 34 k-points) to 2.2 min (bands at 320 k-points) on 16 vCPUs, summing to 12 min.", "BoltzTraP2, band interpolation and Boltzmann transport, 5 runs (12 atoms, 14 bands): from 7 s (34 irreducible k-points) to 25 s (1,224 irreducible k-points) on 4 vCPUs (AMD EPYC), summing to 66 s.", "Together these used 3.2 vCPU-hours."]}}